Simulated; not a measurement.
{"formula": "CuTe2", "space_group": "Pa-3", "property": "phonon spectrum", "method": {"name": "harmonic phonons by finite displacements in r²SCAN", "program": "The DFT code for the forces and phonopy 4.13 for the interpolation, with our own scripts for the force constants and sums", "known_error": "In our tests on crystals that r²SCAN makes metals without moments, the entropy at 298 K was typically 2% from the measured one and at worst 13% too low (13 crystals), the highest optical frequency at Γ, without any longitudinal shift, typically 4% and at worst 14% (14), and the zone's boundary wasn't tested."}, "notes": ["The force constants are from frozen waves at 4 distinct wavevectors, on a superlattice that is at least 13 Å across.", "The electrons are smeared by 0.15 eV, which weakens any anomaly that comes from the Fermi surface.", "The sums over the modes are given whether or not the crystal survives to each temperature, and leave out anharmonicity, thermal expansion and the electrons' part.", "The k-points can move a metal's low modes far: in our tests a denser mesh raised one by half in one metal, and made a large imaginary one real in another.", "An instability that the Fermi surface causes between the calculated wavevectors could be missed, as could a weak one to a uniform strain.", "The Debye temperature is that of a Debye spectrum with the same mean frequency, and can lie far from the usual one, which rests on the sound waves.", "The dispersion's lines are in the reciprocal axes of the conventional cell, and run from Γ up to the wave that doubles the primitive cell. A point with * is interpolated, which is least sure for the lowest branches, and can make a real mode imaginary.", "The values leave out spin–orbit coupling.", "The remaining notes are on the crystal's structure and ground state.", "A real form can lie above another if it is made at high pressure or temperature. DFT can also misrank two forms, as r²SCAN puts rutile above anatase, and hcp Co above bcc."], "caution": "The crystal's structure or ground state is in some doubt; see the notes after the results.", "structure": {"cell": {"a": 6.638}, "sites": [["Cu", "4a", 0, 0, 0], ["Te", "8c", 0.3792, 0.3792, 0.3792]], "relaxed_in": "r²SCAN", "starting_structure": "a calculated one from the Materials Project"}, "values": {"has_imaginary_modes": false, "highest_frequency_cm-1": 161, "optical_frequencies_at_gamma_cm-1": [66, 66, 66, 66, 66, 70, 70, 70, 70, 80, 80, 84, 84, 84, 107, 109, 109, 109, 114, 114, 114, 118, 118, 118, 120, 120, 128, 128, 128, 144, 161, 161, 161], "frequencies_at_zone_boundary_cm-1": {"X": [40, 40, 44, 44, 61, 61, 65, 65, 71, 71, 74, 74, 80, 80, 81, 81, 92, 92, 105, 105, 112, 112, 115, 115, 118, 118, 119, 119, 120, 120, 126, 126, 153, 153, 160, 160], "R": [47, 47, 47, 47, 60, 60, 60, 60, 65, 65, 65, 65, 70, 70, 70, 70, 103, 103, 103, 103, 106, 106, 106, 106, 117, 117, 117, 117, 119, 119, 119, 119, 155, 155, 155, 155], "M": [55, 55, 55, 55, 60, 60, 60, 60, 69, 69, 69, 69, 78, 78, 78, 78, 93, 93, 93, 93, 112, 112, 112, 112, 116, 116, 116, 116, 123, 123, 123, 123, 158, 158, 158, 158]}, "dispersion_cm-1": {"(ζ, 0, 0)": {"ζ = 0": [0, 0, 0, 66, 66, 66, 66, 66, 70, 70, 70, 70, 80, 80, 84, 84, 84, 107, 109, 109, 109, 114, 114, 114, 118, 118, 118, 120, 120, 128, 128, 128, 144, 161, 161, 161], "ζ = 1/4*": [21, 23, 37, 57, 58, 58, 62, 62, 70, 74, 76, 77, 80, 81, 83, 85, 90, 103, 104, 104, 110, 113, 113, 115, 117, 117, 119, 121, 122, 124, 125, 127, 147, 159, 160, 160], "ζ = 1/2": [40, 40, 44, 44, 61, 61, 65, 65, 71, 71, 74, 74, 80, 80, 81, 81, 92, 92, 105, 105, 112, 112, 115, 115, 118, 118, 119, 119, 120, 120, 126, 126, 153, 153, 160, 160]}, "(ζ, ζ, 0)": {"ζ = 0": [0, 0, 0, 66, 66, 66, 66, 66, 70, 70, 70, 70, 80, 80, 84, 84, 84, 107, 109, 109, 109, 114, 114, 114, 118, 118, 118, 120, 120, 128, 128, 128, 144, 161, 161, 161], "ζ = 1/4*": [26, 32, 53, 55, 56, 60, 61, 65, 67, 70, 73, 76, 78, 81, 83, 86, 89, 101, 103, 104, 110, 111, 112, 113, 115, 116, 120, 120, 123, 123, 125, 126, 150, 159, 159, 160], "ζ = 1/2": [55, 55, 55, 55, 60, 60, 60, 60, 69, 69, 69, 69, 78, 78, 78, 78, 93, 93, 93, 93, 112, 112, 112, 112, 116, 116, 116, 116, 123, 123, 123, 123, 158, 158, 158, 158]}, "(ζ, ζ, ζ)": {"ζ = 0": [0, 0, 0, 66, 66, 66, 66, 66, 70, 70, 70, 70, 80, 80, 84, 84, 84, 107, 109, 109, 109, 114, 114, 114, 118, 118, 118, 120, 120, 128, 128, 128, 144, 161, 161, 161], "ζ = 1/4*": [32, 32, 53, 53, 60, 63, 63, 64, 68, 70, 70, 74, 76, 76, 84, 84, 86, 101, 101, 103, 107, 110, 110, 113, 117, 117, 117, 120, 120, 123, 125, 125, 151, 158, 158, 159], "ζ = 1/2": [47, 47, 47, 47, 60, 60, 60, 60, 65, 65, 65, 65, 70, 70, 70, 70, 103, 103, 103, 103, 106, 106, 106, 106, 117, 117, 117, 117, 119, 119, 119, 119, 155, 155, 155, 155]}}, "density_of_states": {"bin_width_cm-1": 10, "percent_of_modes": [0, 0, 1, 2, 4, 8, 12, 12, 7, 3, 8, 19, 11, 0, 1, 10, 1]}, "mean_frequency_cm-1": 96, "mean_frequency_by_element_cm-1": {"Cu": 97, "Te": 95}, "debye_temperature_of_the_mean_frequency_K": 184, "widest_gap_cm-1": 16, "branch_groups": [{"branches": 32, "range_cm-1": [0, 128], "kinetic_energy_percent": {"Te": 63, "Cu": 37}}, {"branches": 4, "range_cm-1": [144, 161], "kinetic_energy_percent": {"Te": 99}}], "zero_point_energy_meV_per_atom": 17.8, "vibrational_free_energy_meV_per_atom": {"50 K": 16, "100 K": 9, "200 K": -22, "298 K": -64, "600 K": -239, "1000 K": -531}, "vibrational_entropy_J_per_K_mol_atoms": {"50 K": 8.3, "100 K": 20.8, "200 K": 36.6, "298 K": 46.2, "600 K": 63.5, "1000 K": 76.2}, "isochoric_heat_capacity_J_per_K_mol_atoms": {"50 K": 14.0, "100 K": 21.1, "200 K": 23.9, "298 K": 24.5, "600 K": 24.8, "1000 K": 24.9}, "isochoric_specific_heat_at_298_K_J_per_g_K": 0.23, "mean_on_site_force_constant_N_per_m": {"Cu": 38, "Te": 78}, "rms_displacement_along_one_axis_at_298_K_Å": {"Cu": 0.134, "Te": 0.11}, "rms_displacement_along_one_axis_at_0_K_Å": {"Cu": 0.055, "Te": 0.041}}, "measured": ["Measured: Debye temperature 210 K (calorimetric, low-temperature specific heat)."], "ground_state": {"method": "r²SCAN", "program": "dft", "energy_above_hull_meV_per_atom": 56, "magnetic_order": "none"}, "notes_on_the_results": {"notes": ["The zone's boundary is listed only where a wave doubles the cell. The softest mode there has 77% of its kinetic energy on Te and 23% on Cu, and moves the atoms mostly across the wavevector. Cu moves furthest.", "The remaining notes are on the crystal's structure and ground state.", "Another structure of this formula, one built by analogy with a form of AuTe₂, in space group P2/c, lies 20 meV per atom below the crystal."]}, "run_times": {"this_property": ["r²SCAN single point (12 atoms, 432 k-points): 26 s on 4 vCPUs (AMD EPYC).", "r²SCAN single point, 16 runs: from 53 s (12 atoms, 432 k-points) to 2.1 min (24 atoms, 216 k-points) on 16 vCPUs (AMD EPYC), summing to 26 min.", "phonopy, phonon spectrum and thermal properties from given force constants (12 atoms): 1 s on 4 vCPUs (AMD EPYC).", "phonopy, phonon density of states from given force constants (12 atoms): 2 s on 4 vCPUs (AMD EPYC).", "phonopy, phonon dispersion from given force constants (12 atoms): 1 s on 4 vCPUs (AMD EPYC).", "Together these used 6.9 vCPU-hours."]}}